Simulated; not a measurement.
{"formula": "NiGeO3", "space_group": "Pmma", "property": "electric field gradients and quadrupole couplings", "method": {"name": "r²SCAN+U (U = 2.4 eV on Ni)", "program": "our DFT code", "known_error": "In our tests on 74 crystals, none a known magnet or with a U, 83 quadrupole couplings lay typically 10% from the measured ones, but small ones can be far off, and in four salts with nearly degenerate d orbitals Fe's Mössbauer splittings were mostly 1.6 to 3 times too large."}, "notes": ["The gradients are for atoms at rest. Vzz is the tensor's principal value of largest size. A coupling is the size of eQVzz/h, for the isotope's tabulated quadrupole moment Q (Stone, IAEA, INDC(NDS)-0833, 2021). A site's number counts its element's sites in the structure's order.", "The gradient at Ni is less sure than the known error says. In our repeats of gradients over 0.3 × 10²¹ V/m² that passed our other checks, our DFT code's and VASP's sizes differed by over a quarter at 17 of 48 sites of Ni and 12 of 44 of Ir, against 4% of all others.", "The gradients are those of the magnetic state, whose order, uneven filling of the orbitals or slight distortion can give a site a gradient or an asymmetry that the structure's symmetry forbids. Where it makes a site's atoms differ, the largest is given. An NQR line leaves out the hyperfine field of that order, which would split it.", "The remaining notes are on the crystal's structure and ground state.", "In our tests on oxides of divalent Mn or Ni, the gap in r²SCAN with a U was mostly too narrow, by up to 1.8 eV.", "r²SCAN+U can choose the wrong magnetic order, or give one to a crystal that really has none."], "caution": "Some of these results are doubtful; see the notes after them.", "values": {"sites": {"Ni": {"Vzz_1e21_V_per_m2": 14.8, "asymmetry": 0.08, "isotope": "61Ni", "quadrupole_coupling_size_MHz": 57.9, "highest_NQR_line_MHz": 29.0}, "Ge": {"Vzz_1e21_V_per_m2": -6.52, "asymmetry": 0.77, "isotope": "73Ge", "quadrupole_coupling_size_MHz": 30.9, "highest_NQR_line_MHz": 4.89}, "O1": {"Vzz_1e21_V_per_m2": -10.1, "asymmetry": 0.9, "Vzz_axis": "along a", "isotope": "17O", "quadrupole_coupling_size_MHz": 6.27, "highest_NQR_line_MHz": 1.69}, "O2": {"Vzz_1e21_V_per_m2": 9.68, "asymmetry": 0.93, "Vzz_axis": "towards a neighbouring Ge", "isotope": "17O", "quadrupole_coupling_size_MHz": 5.99, "highest_NQR_line_MHz": 1.6}}}, "structure": {"cell": {"a": 7.803, "b": 3.007, "c": 4.713}, "sites": [["Ni", "2a", 0, 0, 0], ["Ge", "2f", 0.25, 0.5, 0.4693], ["O", "2e", 0.25, 0, 0.6889], ["O", "4j", 0.0751, 0.5, 0.2424]], "relaxed_in": "r²SCAN+U (U = 2.4 eV on Ni)", "starting_structure": "a calculated one from the Open Quantum Materials Database"}, "ground_state": {"method": "r²SCAN+U", "program": "our DFT code", "energy_above_hull_meV_per_atom": 118, "magnetic_order": "antiferromagnetic"}, "notes_on_the_results": {"notes": ["By Löwdin's projections, O1's p orbital along the axis of Vzz holds 1.84 electrons, and the two across it 1.60 each on average; O2's p orbital along the axis of Vzz holds 1.56 electrons, and the two across it 1.80 each on average. These counts move charge from anions to cations, so they compare only between sites with like neighbours, and to about 0.03 electron. In our tests such counts followed large changes of a gradient, but not always those of about 10%.", "Where the asymmetry is near 1, Vzz's sign and axis say little.", "The remaining notes are on the crystal's structure and ground state.", "Another structure of this formula, one built by analogy with a form of MnGeO₃, in space group R-3, lies 92 meV per atom below the crystal."]}, "run_times": {"this_property": ["Our DFT code, r²SCAN+U single point with electric field gradients (20 atoms, 192 k-points, spin-polarised): 28 s on 16 vCPUs (AMD EPYC).", "Our DFT code, r²SCAN+U single point (20 atoms, 192 k-points, spin-polarised): 31 s on 16 vCPUs (AMD EPYC).", "Together these used 16 vCPU-minutes."]}}